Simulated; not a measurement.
{"series": "A metal's adatom takes a ligand from the terrace and desorbs (the metal and its face: W on W(110); the element that it takes: F; the atoms of that element that it already has: 1; its other ligands, which are O atoms: 1)", "what_changes": "the atoms of that element on the cell's terrace", "about": "These values are gathered from the members' own records, and the series may have further members that aren't given here. A pair of members is compared in the methods that have both. The methods disagree on it if two put it in opposite orders, each by more than any stated margin, and it's otherwise too close to tell if one is within that margin. Signs are counted likewise. A percentage is null where the mean size is within the margin. Agreement between methods doesn't show that they're right.", "quantities": [{"quantity": "the barrier to the ligand's uptake, from the lowest earlier minimum, in eV"}, {"quantity": "the reaction energy of the ligand's uptake, to the lowest adsorbed product found, in eV", "methods_and_checks": ["Plane-wave PAW DFT on slabs in the DFT code, with no zero-point terms. A learned potential proposed the structures, r²SCAN+rVV10 converged them, and any other method is a single point on those. This sort of step hasn't been checked against measurements. In a related check of 14 measured bonds of H, O, Cl and I atoms to metals, r²SCAN+rVV10 overbound by a mean 12% (28% in the four with a halogen), where RPBE erred by 5%. RPBE has no dispersion term, so can put a state that dispersion binds, as it does a large adsorbed molecule, far too high. The methods' agreement is therefore also counted without it."]}, {"quantity": "the desorption energy of the lowest adsorbed product found, in eV", "methods_and_checks": ["Plane-wave PAW DFT on slabs in the DFT code, with no zero-point terms. A learned potential proposed the structures, r²SCAN+rVV10 converged them, and any other method is a single point on those. This sort of step hasn't been checked against measurements. In a related check of 14 measured bonds of H, O, Cl and I atoms to metals, r²SCAN+rVV10 overbound by a mean 12% (28% in the four with a halogen), where RPBE erred by 5%. RPBE has no dispersion term, so can put a state that dispersion binds, as it does a large adsorbed molecule, far too high. The methods' agreement is therefore also counted without it."], "agreement": {"margin": 0.03, "all methods but RPBE": {"on_each_pair's_order": {"agree": 2, "disagree": 0, "too_close_to_tell": 1}}, "all methods": {"on_each_pair's_order": {"agree": 1, "disagree": 1, "too_close_to_tell": 1}}, "rev-vdW-DF2 against r²SCAN+rVV10": {"on_each_pair's_order": {"agree": 2, "disagree": 0, "too_close_to_tell": 1}, "mean_difference": -0.647, "mean_absolute_difference_as_percent_of_the_mean_size": 12.6}, "RPBE against r²SCAN+rVV10": {"on_each_pair's_order": {"agree": 1, "disagree": 1, "too_close_to_tell": 1}, "mean_difference": -1.83, "mean_absolute_difference_as_percent_of_the_mean_size": 35.6}}}, {"quantity": "the reaction energy, to the product in the gas, in eV", "methods_and_checks": ["Plane-wave PAW DFT on slabs in the DFT code, with no zero-point terms. A learned potential proposed the structures, r²SCAN+rVV10 converged them, and any other method is a single point on those. This sort of step hasn't been checked against measurements. In a related check of 14 measured bonds of H, O, Cl and I atoms to metals, r²SCAN+rVV10 overbound by a mean 12% (28% in the four with a halogen), where RPBE erred by 5%. RPBE has no dispersion term, so can put a state that dispersion binds, as it does a large adsorbed molecule, far too high. The methods' agreement is therefore also counted without it."], "agreement": {"margin": 0.03, "all methods but RPBE": {"on_each_pair's_order": {"agree": 3, "disagree": 0}}, "all methods": {"on_each_pair's_order": {"agree": 3, "disagree": 0}}, "rev-vdW-DF2 against r²SCAN+rVV10": {"on_each_pair's_order": {"agree": 3, "disagree": 0}, "mean_difference": -0.603, "mean_absolute_difference_as_percent_of_the_mean_size": 11.0}, "RPBE against r²SCAN+rVV10": {"on_each_pair's_order": {"agree": 3, "disagree": 0}, "mean_difference": -1.79, "mean_absolute_difference_as_percent_of_the_mean_size": 32.7}}}]}